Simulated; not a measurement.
{"formula": "Cu2MgSnTe4", "space_group": "I-4", "property": "point defect", "of": {"defect": "Zn on Cu's site", "site": ["Cu", "2a", 0, 0, 0]}, "method": {"name": "HSE06 supercell at one k-point, with the atoms held where r²SCAN+rVV10 left them after a search in PBEsol, and corrected for its size", "program": "VASP 6.6.1, with our DFT code for the band gap and the permittivities, and pydefect 0.10.1 for the correction"}, "notes": ["Charges from +1 to −1 were calculated, in a supercell of 48 atoms whose images lie 11.6 Å apart. There, at one mean-value k-point, away from Γ, VASP relaxed eight defect structures with PBEsol, and then, with r²SCAN+rVV10, the best at each charge that the defect held. A relaxation stops, often at its first step in the second functional, once it is predicted to gain under 4 meV more in the first or 8 meV in the second, and that gain is counted. One that runs out of steps may have up to 50 meV left. The size correction (after Kumagai and Oba) uses a static permittivity of 11.8 to 12.0 by axis, from our DFT code's perturbation theory with r²SCAN. That functional gives this crystal a direct gap of only 0.30 eV, so the permittivity is a rough one, from a coarse k-mesh that avoids the points of high symmetry. Of two sites it is on the one that is lowest at a charge of +1, by 0.01 eV in PBEsol. Its other charges were started only there, and on another site its levels may differ.", "Only the nearest neighbours are listed, so longer bonds may be left out.", "A shallow level's depth isn't the hybrid's own, since the model takes its mass and permittivity from the study in r²SCAN.", "The remaining notes are on the crystal's structure and ground state.", "The ground state's two gaps alone don't show whether spin–orbit coupling has inverted the bands.", "r²SCAN+rVV10 puts Cu's and Ag's filled d levels too high, so such a compound's gap is typically 0.6 to 1.1 eV too narrow, and can close.", "With spin–orbit coupling a gap in r²SCAN+rVV10 is usually too narrow, unless the bands are inverted, so it needn't be nearer the real one than the gap without."], "caution": "Some of these results are doubtful; see the notes after them.", "values": {"host_band_gap_eV": 0.71, "stable_charges": [1, 0], "transition_levels": [{"charges": "+1/0", "above_valence_band_eV": 0.69, "below_conduction_band_eV": 0.02, "kind": "shallow donor"}]}, "structure": {"cell": {"a": 6.178, "c": 12.358}, "sites": [["Cu", "2a", 0, 0, 0], ["Cu", "2c", 0, 0.5, 0.25], ["Mg", "2b", 0, 0, 0.5], ["Sn", "2d", 0, 0.5, 0.75], ["Te", "8g", 0.2196, 0.2509, 0.1233]], "relaxed_in": "r²SCAN+rVV10", "starting_structure": "a calculated one from the Open Quantum Materials Database"}, "ground_state": {"method": "r²SCAN+rVV10", "program": "our DFT code", "energy_above_hull_meV_per_atom": 30, "magnetic_order": "none"}, "notes_on_the_results": {"notes": ["VASP then ran HSE06 on two of the defect's structures and on the perfect cell, with the atoms held. Those are the states that were stable in r²SCAN or might become so, and the hybrid hasn't tested any other charge. The valence-band top is the perfect cell's highest level, moved by r²SCAN's step from its k-point to the true top, and the gap of 0.7 eV is HSE06's by our DFT code. These values leave out spin–orbit coupling, which narrows the ground state's gap by 0.15 eV.", "As the Fermi level rises through the gap, the defect's charge goes from +1 to 0. (+1/0) is shallow: no deeper state of its electron was found, and a hydrogen-like model with a calculated band mass of 0.23 free-electron masses binds it by roughly 0.022 eV. No negative state was found to be stable in the gap.", "Counting from the valence-band top, the study from r²SCAN+rVV10's energies, in the same gap, has (+1/0) shallow, about 0.022 eV from the conduction-band bottom by a hydrogen-like model.", "At a charge of +1, it has 4 Te at 2.65 Å, where Cu had 4 Te at 2.56 Å.", "In HSE06 some of the charge is in a band at a charge of 0, so that state is left out.", "At a charge of −1 the extra electrons spread widely from each of the search's usual starting structures that settled in PBEsol, whose conduction band lies too low. So two distorted starting structures were relaxed again at a k-point where that band lies 0.20 eV higher. None gave a settled structure with those electrons localised in the gap. A DX centre isn't ruled out.", "These further numbers aren't settled. A state at a charge of 0 isn't counted, since some of the charge is in a band. If it is counted, then by HSE06's own states, at +1 and 0, (+1/0) lies 0.27 eV inside the conduction band. The energy of so spread an electron depends on the cell. At its one k-point, the perfect crystal's lowest empty level lies 0.50 eV above the conduction-band bottom, and the electron gains up to 0.09 eV by exchange with itself."], "on_the_method": {"known_error": "Twenty donors' levels were 0.13 eV from measured ones on average, but the eight deeper than 0.1 eV were 0.3 off and the worst 1.2."}}, "run_times": {"this_property": ["Our DFT code, r²SCAN single point, 2 runs (8 atoms): 8 s (36 k-points) and 13 s (144 k-points) on 4 vCPUs (AMD EPYC).", "Our DFT code, r²SCAN single point with band energies, 3 runs (8 atoms, 5×5×5 k-mesh): from 11 s (bands at 3 k-points) to 29 s (bands at 80 k-points) on 4 vCPUs (AMD EPYC), summing to 53 s.", "Our DFT code, HSE06 single point with band energies, 2 runs (8 atoms, 75 k-points): 70 s (bands at 3 k-points) and 91 s (bands at 2 k-points) on 16 vCPUs.", "Our DFT code, HSE06 single point (8 atoms, 75 k-points): 54 s on 16 vCPUs (Intel Xeon).", "Our DFT code, r²SCAN single point with band energies (8 atoms, 75 k-points, bands at 4 k-points): 14 s on 4 vCPUs (Intel Xeon).", "Our DFT code, r²SCAN DFPT permittivity and Born charges with their ground state (8 atoms, 32 k-points): 14 min on 4 vCPUs (Intel Xeon).", "Our DFT code, r²SCAN DFPT Γ-point phonons with their ground state (8 atoms, 32 k-points): 14 min on 16 vCPUs (Intel Xeon).", "pydefect, finite-size charge corrections, 8 runs: 2 to 3 s each on 4 vCPUs, summing to 17 s.", "Its runs, timed or not, include those on the perfect crystal, and the semilocal search for the defect's structures."]}}